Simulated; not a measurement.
{"formula": "IrCu8", "space_group": "I4/mmm", "property": "plasma frequency and Fermi velocity", "method": {"name": "r²SCAN", "program": "The DFT code and BoltzTraP2 26.3.1", "known_error": "In our tests on 28 metals, its plasma frequencies missed the measured ones by 13% in the median and were mostly too high, most of all in the magnets Fe and FeSn, at 1.7 and 2.6 times the measured."}, "notes": ["BoltzTraP2 interpolated the bands from 210 irreducible k-points. The sums over the Fermi surface are at 300 K, without spin–orbit coupling. The plasma frequency is Drude's, unscreened. All electrons are taken to have one mean free path λ, which isn't calculated. Correlations that make electrons heavier are left out."], "caution": "The crystal's structure or ground state is in some doubt; see the notes after the results.", "structure": {"cell": {"a": 7.621, "c": 3.664}, "sites": [["Ir", "2a", 0, 0, 0], ["Cu", "8h", 0.3308, 0.3308, 0], ["Cu", "8i", 0.3364, 0, 0]], "relaxed_in": "r²SCAN", "starting_structure": "a calculated one from the Alexandria database"}, "values": {"plasma_frequency_eV": 5.55, "rms_fermi_velocity_1e5_m_per_s": 5.86, "resistivity_times_mean_free_path_1e-16_ohm_m2": 9.85, "lowest_plasma_frequency_eV": 5.36, "highest_plasma_frequency_eV": 5.64, "resistivity_times_mean_free_path_along_best_axis_1e-16_ohm_m2": 9.78, "resistivity_times_mean_free_path_along_worst_axis_1e-16_ohm_m2": 9.99}, "ground_state": {"method": "r²SCAN", "program": "dft", "energy_above_hull_meV_per_atom": 43, "magnetic_order": "none"}, "notes_on_the_results": {"notes": ["The plasma frequency is 5.64 eV in the ab plane and 5.36 along c, with a root mean square of 5.55. On their own k-mesh, these sums have 0.41 states per eV and atom at the Fermi level.", "The resistivity times λ is 9.78 × 10⁻¹⁶ Ω m² in the ab plane and 9.99 along c, with a harmonic mean of 9.85.", "The remaining notes are on the crystal's structure and ground state.", "The crystal's relaxation moved far from the starting structure."]}, "run_times": {"this_property": ["r²SCAN single point with band energies (9 atoms, 375 k-points, bands at 78 k-points): 19 s on 4 vCPUs (Intel Xeon).", "r²SCAN single point with band energies, 2 runs (9 atoms, 375 k-points): 7 s (bands at 320 k-points) and 10 s (bands at 210 k-points) on 16 vCPUs.", "BoltzTraP2, band interpolation and Boltzmann transport, 2 runs (9 atoms, 4 bands): 10 s (78 irreducible k-points) and 11 s (210 irreducible k-points) on 4 vCPUs (AMD EPYC).", "Together these used 7.2 vCPU-minutes."]}}